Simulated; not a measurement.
{"step": "cyclo[CH(SiH)CHCHCHCH]* → cyclo[CH(Si)CHCHCHCH]* + H*", "face": "IrSi(011)", "about": "Part of a network of reactions for the thermal atomic layer deposition of IrSi on itself. The slab was cut from the crystal at rev-vdW-DF2's lattice (a = 5.556, b = 3.295, c = 6.265 Å), and is 7.4 Å thick, with its lowest 50% of atoms held and Si outermost. In rev-vdW-DF2 it had the lowest surface energy, by only 1 to 3%, of 38 endings of 9 low-index faces that aren't polar, each in its smallest cell, at chemical potentials midway between those of the film's equilibria with its two neighbouring solids. In rev-vdW-DF2's tests of this slab with Cl, CO and an adatom, a finer k-mesh than the energies' moved an energy of adsorption by up to 0.03 eV (1.6%), and more held layers by 0.07 eV (4.1%), where the percentages are of those energies' mean size.", "method": "Plane-wave PAW DFT in our DFT code. rev-vdW-DF2 made the structures and vibrations, from starts that learned potentials proposed, and r²SCAN+rVV10, optB88-vdW and RPBE are single points on those structures. optB88-vdW is close kin to rev-vdW-DF2, so their agreement shows little, and RPBE has no dispersion, so it binds large fragments too weakly. A star marks what is adsorbed. Each fragment is alone in its cell on a clean face, where a film that grows is crowded and rough. Energies are electronic, with no zero-point energy unless they say so. The slab is Ir48Si48, with its lowest 48 atoms held, in a cell of 1.57 nm² by 25 Å, with a dipole correction. Its k-mesh is 2×2 shifted for structures and 2×2 shifted for energies, which are extrapolated from a Gaussian smearing of 0.2 eV. Each energy had a search for lower electronic states. rev-vdW-DF2's also tested for a magnet, and the other methods have spin only where it found one. Wavenumbers are with the slab held still, so by the reduced mass the stretch of a bond to one of its atoms is too low, by up to about half where that atom is much the lighter. Reactants and products are each at their lowest found, and apart, from runs that aren't among those timed here. Atoms count as bonded within 1.22 times the sum of their covalent radii plus 0.1 Å, and hollows of different stacking aren't told apart.", "search": "The learned potential PET-MAD began 18 scans and 40 guesses with the bonds half made, and refined the lowest, which it also tried at 24 other places. Another learned potential climbed from 32 copies of the lowest tops. DFT tried 2 of the lowest paths, and a lower one may exist. Moves between sites and conformers are taken to be faster than the step. One calculator jumped between all these structures, which is the likely cause of any warning on its trajectory's energy.", "known_errors": ["Against 15 barriers of small molecules on Ru, Rh, Ir and NiAl, derived from measurements (three are those of functionals that match molecular beams, one of them RPBE), the mean absolute error was 0.41 eV (46% of the mean size) in rev-vdW-DF2, 0.50 (55%) in r²SCAN+rVV10, 0.35 (39%) in optB88-vdW and 0.16 (18%) in RPBE. On average rev-vdW-DF2 put the 7 from the gas 0.56 eV (77%) too low, the 5 splittings on the surface 0.29 eV (31%) too low and the 3 recombinations 0.28 eV (22%) too high. In rev-vdW-DF2, 29 differences between them of over 0.2 eV (0.87 on average) were 58% off, and 86% had the right sign. So rev-vdW-DF2 missed our pass mark (0.2 eV and 25%, with differences under 50% off and 85% right in sign). RPBE met it. Trends between faces are barely tested. No measured case had a halogen, a precursor or a large ligand, or was on Mo or a silicide.", "A random 162 steps were searched again on PET-MAD alone, about three times as hard and from another seed. In rev-vdW-DF2 its top was over 0.1 eV lower (about 14% of a typical barrier) in 24, and that much higher in 11. Only 10 of the lower ones were converged saddles that lead to the products, and those were at most 0.5 eV lower.", "As a test of the program alone, VASP made r²SCAN+rVV10 single points on the same structures for 1099 steps of smaller fragments without spin. Its barriers differed from our DFT code's by a mean 0.004 eV (0.6% of their mean size), and by at most 0.03."], "outcome": "The top is a saddle that was converged on DFT's forces, with a negative curvature along its mode. DFT relaxations from its two sides gave the structures before and after it. Those could stop at 0.05 eV/Å, so either may be a shelf and no true minimum.", "top_above_the_reactants_eV": {"rev-vdW-DF2": 0.29, "r²SCAN+rVV10": 0.38, "optB88-vdW": 0.26, "RPBE": 0.09, "range": "0.29 eV, 114% of their mean size (0.12 eV without RPBE)"}, "reaction_energy_eV": {"rev-vdW-DF2": 0.18, "r²SCAN+rVV10": 0.23, "optB88-vdW": 0.16, "RPBE": -0.02, "range": "0.25 eV, 169% of their mean size (0.07 eV without RPBE)", "signs": "too near zero to tell"}, "rates": {"about": "By transition-state theory, at kT/h over the highest in free energy of the top and the two sides, with no tunnelling, diffusion or count of equivalent paths. Where two fragments meet, a constant is per site, and is to be multiplied by both coverages. The adsorbate's atoms vibrate harmonically on a rigid slab, with imaginary modes and those under 50 cm⁻¹ raised to that, which understates the entropy of what is loosely bound.", "°C": [200, 300, 400], "forward": {"rev-vdW-DF2_zero_point_change_to_the_top_eV": -0.05, "rev-vdW-DF2_prefactor_over_the_top_at_300_°C_per_s": "1.3e+13", "log10_rate_constant_per_s": {"rev-vdW-DF2": [10.5, 11.0, 11.4], "r²SCAN+rVV10": [9.5, 10.2, 10.7], "optB88-vdW": [10.8, 11.3, 11.6], "RPBE": [12.7, 12.8, 12.9], "range": [3.2, 2.6, 2.2], "range_without_RPBE": [1.3, 1.1, 0.9]}}, "backward": {"rev-vdW-DF2_zero_point_change_to_the_top_eV": -0.03, "rev-vdW-DF2_prefactor_over_the_top_at_300_°C_per_s": "7.0e+12", "log10_rate_constant_per_s": {"rev-vdW-DF2": [11.9, 12.1, 12.3], "r²SCAN+rVV10": [11.5, 11.8, 12.0], "optB88-vdW": [12.0, 12.2, 12.3], "RPBE": [11.9, 12.1, 12.3], "range": [0.5, 0.4, 0.3], "range_without_RPBE": [0.5, 0.4, 0.3]}}}, "in_rev-vdW-DF2": {"apart": {"cyclo[CH(SiH)CHCHCHCH]*": "Si to 2 Ir; C to 1 Si (×2); C to 1 Ir", "H*": "H to 1 Ir", "cyclo[CH(Si)CHCHCHCH]*": "Si to 3 Ir and 2 Si; C to 1 Si (×2)"}, "along_the_path": {"before": {"eV_against_the_top_on_the_structures_mesh": -0.28, "parting_Si1–H2_Å": 1.52, "bonded": "Si to 2 Ir; C to 1 Si (×2)"}, "top": {"eV_against_the_top_on_the_structures_mesh": 0.0, "parting_Si1–H2_Å": 2.23, "bonded": "Si to 3 Ir and 2 Si; H to 1 Ir; C to 1 Si (×2)"}, "after": {"eV_against_the_top_on_the_structures_mesh": -0.02, "parting_Si1–H2_Å": 2.59, "bonded": "Si to 3 Ir and 2 Si; H to 1 Ir; C to 1 Si (×2)"}}, "at_the_top": {"bonds_to_the_slab_Å": {"Si1–Ir(s)": [2.31, 2.5, 2.54], "Si1–Si(s)": [2.8, 2.85], "H2–Ir(s)": [1.64], "C5–Si(s)": [1.97], "C11–Si(s)": [1.96]}, "own_bonds_Å": {"Si1–C3": 1.94, "C3–C5": 1.56, "C5–C7": 1.5, "C7–C9": 1.35, "C3–C11": 1.57, "C9–C11": 1.5}, "bader_charge_e": -0.31, "bader_charges_e": {"Si1": 1.46, "C3": -0.59, "C5": -0.56, "C7": -0.06, "C9": -0.05, "C11": -0.57}, "work_function_eV": {"clean": 4.95, "with_it": 4.56}, "d_band_centre_of_the_bonded_atoms_when_clean_eV": -2.12, "largest_move_of_a_slab_atom_Å": 0.37, "wavenumbers_cm-1": "310i 104 133 198 221 294 314 350 359 371 474 612 663 723 738 754 836 895 912 959 981 1004 1020 1084 1090 1144 1214 1221 1304 1545 1921 2940 2967 2981 3084 3104", "structure_Å": "Si1 0.00 0.00 0.87; H2 1.03 1.94 1.20; C3 -1.34 0.11 2.27; H4 -0.91 -0.01 3.28; C5 -2.52 -0.90 2.08; H6 -2.39 -1.83 2.67; C7 -3.72 -0.07 2.45; H8 -4.72 -0.50 2.57; C9 -3.44 1.25 2.45; H10 -4.17 2.04 2.59; C11 -2.00 1.52 2.14; H12 -1.51 2.27 2.79; Si(s) 1.22 0.19 -1.63; Ir(s) -1.16 -0.23 -1.11; Ir(s) 0.96 -1.95 -0.36; Ir(s) 0.52 2.17 -0.34; Si(s) -1.85 2.08 0.27; Si(s) -2.93 -1.32 0.20"}}, "run_times": ["a search for a fragment's poses with the learned potential PET-MAD (108 atoms): 645 s on 16 vCPUs (AMD EPYC).", "a search for a step's saddles with the learned potential PET-MAD (108 atoms): 775 s on 16 vCPUs (Intel Xeon).", "rev-vdW-DF2 search for a saddle and its ends in our DFT code, with the learned potential PET-MAD choosing the steps (108 atoms): 1,906 s on 16 vCPUs (Intel Xeon).", "rev-vdW-DF2 relaxation of a slab in our DFT code (96 atoms): 55 s on 16 vCPUs (AMD EPYC).", "rev-vdW-DF2 single point on a slab in our DFT code, with a search for lower electronic states, 3 runs (96 to 108 atoms): 29 to 266 s each on 16 vCPUs (AMD EPYC).", "r²SCAN+rVV10 single point on a slab in our DFT code, with a search for lower electronic states, 2 runs (96 to 108 atoms): 116 to 206 s each on 16 vCPUs (AMD EPYC).", "optB88-vdW single point on a slab in our DFT code, with a search for lower electronic states, 2 runs (96 to 108 atoms): 31 to 61 s each on 16 vCPUs (AMD EPYC).", "RPBE single point on a slab in our DFT code, with a search for lower electronic states, 2 runs (96 to 108 atoms): 21 to 100 s each on 16 vCPUs (AMD EPYC, Intel Xeon).", "searches for saddles and their ends with a learned potential, and not DFT (108 atoms): 28 s on one shared H100.", "rev-vdW-DF2 force constants of an adsorbate by finite differences in our DFT code, 2 runs (108 atoms): 763 to 1,077 s each on 16 vCPUs (AMD EPYC, Intel Xeon)."]}